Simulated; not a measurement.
{"formula": "Rb2PuTa3O12", "space_group": "R-3m", "property": "Bader charges", "method": {"name": "r²SCAN+U (U = 1 eV on Pu), with Bader's analysis of the density", "program": "our DFT code", "known_error": "In our tests on over 100 crystals, our DFT code's and VASP's mean charges of an element differed by 0.01 e in the median, and by about 0.3 e at most, in perchlorates, where our DFT code's match a calculation with all the electrons."}, "notes": ["Sites are numbered by element in the order of the structure's list, and are given only where an element's atoms differ by 0.05 e or more.", "A Bader charge is not an oxidation state: in a salt it's usually smaller, and in an alloy it also counts how the atoms share the space.", "Our own script averages the atoms' charges, and gives any maximum of the density on a bond between two like atoms of a non-metal or metalloid to those atoms.", "The values leave out spin–orbit coupling.", "The remaining notes are on the crystal's structure and ground state.", "With spin–orbit coupling a gap in r²SCAN+U is usually too narrow, so it needn't be nearer the real one than the gap without.", "r²SCAN+U can choose the wrong magnetic order, or give one to a crystal that really has none."], "caution": "The crystal's structure or ground state is in some doubt; see the notes after the results.", "values": {"mean_charges_e": {"Rb": 0.92, "Pu": 2.83, "Ta": 3.06, "O": -1.16}, "charges_of_unlike_sites_e": {"O1": -1.25, "O2": -1.06}, "mean_basin_volumes_Å3": {"Rb": 30.1, "Pu": 13.0, "Ta": 9.0, "O": 15.7}}, "structure": {"cell": {"a": 7.381, "c": 18.632}, "sites": [["Rb", "6c", 0, 0, 0.3913], ["Pu", "3a", 0, 0, 0], ["Ta", "9d", 0.5, 0, 0.5], ["O", "18h", 0.1255, 0.8745, 0.1855], ["O", "18h", 0.1279, 0.8721, 0.9386]], "relaxed_in": "r²SCAN+U (U = 1 eV on Pu)", "starting_structure": "a calculated one from the Alexandria database"}, "ground_state": {"method": "r²SCAN+U", "program": "our DFT code", "energy_above_hull_meV_per_atom": 50, "magnetic_order": "antiferromagnetic"}, "notes_on_the_results": {"notes": ["The remaining notes are on the crystal's structure and ground state.", "The ground state's moments on plutonium are the spins alone, without the orbital moments that spin–orbit coupling brings. The real moments on plutonium, and their order, may be quite different, or they may vanish.", "The ground state's band edges weren't searched for again with spin–orbit coupling, so its gap with that may be too wide."]}, "run_times": {"this_property": ["Our DFT code, r²SCAN+U single point with Bader charges (36 atoms, 64 k-points, spin-polarised): 93 s on 16 vCPUs (Intel Xeon)."]}}